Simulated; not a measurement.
{"formula": "SrNdCuS3", "space_group": "Pnma", "property": "effective masses", "method": {"name": "r²SCAN without spin–orbit coupling or phonons, as the bare bands' conductivity masses, averaged over each edge's carriers at 300 K", "program": "Our DFT code and BoltzTraP2 26.3.1", "known_error": "We have no test with 4f electrons in the core, and in our tests against HSE06 with spin–orbit coupling, r²SCAN's mean masses were 8% off for the electrons of 12 semiconductors and 13% off for the holes of nine, which were mostly too light."}, "notes": ["A carrier's mass is the harmonic mean over directions.", "The distance to the next band is the least at one k-point, among the states within 0.1 eV of the edge.", "Real 4f levels, which are left out, can lie within the gap, and then take the place of a band edge.", "The remaining notes are on the crystal's structure and ground state.", "Nd is calculated as trivalent, with its 4f electrons held in the core, so their moment and levels are left out. Its PAW file is pslibrary's, regenerated with an added f projector that was set by agreement with VASP.", "r²SCAN puts Cu's and Ag's filled d levels too high, so such a compound's gap is typically 0.6 to 1.1 eV too narrow, and can close."], "caution": "The crystal's structure or ground state is in some doubt; see the notes after the results.", "values": {"electron_mass_mₑ": 0.65, "electron_masses_by_direction_mₑ": {"along b": 0.37, "along a": 1.0, "along c": 1.1}, "electron_density_of_states_mass_mₑ": 0.73, "effective_density_of_conduction_states_at_300_K_per_cm3": 1.6e+19, "conduction_bottom_at": "Γ", "distance_to_the_next_conduction_band_eV": 0.25, "hole_mass_mₑ": 1.5, "hole_masses_by_direction_mₑ": {"along b": 0.85, "along a": 2.1, "along c": 2.9}, "hole_density_of_states_mass_mₑ": 1.9, "effective_density_of_valence_states_at_300_K_per_cm3": 6.8e+19, "valence_top_at": "Γ", "distance_to_the_next_valence_band_eV": 0.0}, "structure": {"cell": {"a": 10.662, "b": 4.006, "c": 12.937}, "sites": [["Sr", "4c", 0.2089, 0.25, 0.0036], ["Nd", "4c", 0.4819, 0.25, 0.769], ["Cu", "4c", 0.2695, 0.25, 0.2772], ["S", "4c", 0.1098, 0.25, 0.3996], ["S", "4c", 0.2399, 0.25, 0.6745], ["S", "4c", 0.4502, 0.25, 0.379]], "relaxed_in": "r²SCAN", "starting_structure": "a calculated one from the Materials Project"}, "ground_state": {"method": "r²SCAN", "program": "our DFT code", "energy_above_hull_meV_per_atom": 0, "magnetic_order_without_4f_moments": "none"}, "notes_on_the_results": {"notes": ["The remaining notes are on the crystal's structure and ground state.", "Learned potentials relaxed some other structures of this formula and put them higher, and DFT didn't calculate them, so one may still be lower."]}, "run_times": {"this_property": ["Our DFT code, r²SCAN single point with band energies, 6 runs (24 atoms, 20 k-points): from 15 s (bands at 28 k-points) to 69 s (bands at 320 k-points) on 16 vCPUs (AMD EPYC), summing to 4.1 min.", "BoltzTraP2, band interpolation and Boltzmann transport (24 atoms, 10 bands, 421 irreducible k-points): 12 s on 4 vCPUs (AMD EPYC).", "Together these used 67 vCPU-minutes."]}}